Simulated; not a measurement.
{"formula": "Ag2O(SeO4)", "space_group": "Pnnm", "property": "band gap and magnetic moments under pressure", "method": {"name": "r²SCAN, from cells of slightly less and more volume with the shape and atoms relaxed, at 0 K", "program": "dft", "known_error": "In our tests of r²SCAN on nine mostly stiff crystals without moments, the gap's dE/d ln V was on average 1.0 eV from the measured one and its dE/dP 7 meV per GPa, though a soft crystal's error per GPa can be many times that, and those tests say nothing of a magnet's slopes."}, "notes": ["The remaining notes are on the crystal's structure and ground state.", "r²SCAN can choose the wrong magnetic order, or give one to a crystal that really has none."], "caution": "Some of these results are doubtful; see the notes after them.", "structure": {"cell": {"a": 8.929, "b": 9.168, "c": 6.635}, "sites": [["Ag", "4e", 0, 0, 0.2466], ["Ag", "4g", 0.3398, 0.122, 0], ["Se", "4g", 0.2782, 0.7435, 0], ["O", "4g", 0.1179, 0.0632, 0], ["O", "4g", 0.3666, 0.5783, 0], ["O", "4g", 0.4105, 0.8704, 0], ["O", "8h", 0.1772, 0.7533, 0.2047]], "relaxed_in": "r²SCAN", "starting_structure": "a calculated one from the Alexandria database"}, "values": {"gap_slope_with_pressure_meV_per_GPa": 0.1, "gap_slope_with_log_volume_eV": 0.0, "least_direct_gap_slope_with_log_volume_eV": -0.25, "log_moment_slope_with_log_volume": -1.41, "hydrostatic_bulk_modulus_GPa": 37.3}, "ground_state": {"method": "r²SCAN", "program": "dft", "energy_above_hull_meV_per_atom": 95, "band_gap_eV": 0.37, "magnetic_order": "antiferromagnetic"}, "notes_on_the_results": {"notes": ["With 1% less and more volume (steps of 0.01 in ln V), and the shape and atoms relaxed, in the same magnetic order, the pressure changes by +0.38 and −0.36 GPa, which is a bulk modulus of 37.3 GPa. Each 1% of volume changes a by 0.27%, b by 0.69% and c by 0.04%.", "The r²SCAN gap changes by 0 meV when squeezed and by 0 meV when stretched, so dE/d ln V is 0.00 eV and dE/dP is 0.1 meV per GPa.", "The least direct gap changes by +2 meV when squeezed and by −3 meV when stretched, so its dE/d ln V is −0.25 eV and its dE/dP is 6.7 meV per GPa.", "The integral of the spin density's size, which is 0.07 μB per atom, changes by +1.34% when squeezed and by −1.49% when stretched, so d ln m/d ln V is −1.41.", "Its elastic constants didn't settle whether the structure is mechanically stable, and these results are for it with its symmetry kept.", "A slope of under 1 eV in the volume is within the method's error, so even its sign is unsure.", "The remaining notes are on the crystal's structure and ground state.", "In r²SCAN, a gap as narrow as this crystal's is often half the real one, or less."]}, "run_times": {"this_property": ["r²SCAN relaxation in a fixed cell, 8 runs (32 atoms, 72 k-points, spin-polarised): from 87 s (1 step) to 4.9 min (6 steps) on 16 vCPUs (Intel Xeon), summing to 24 min.", "r²SCAN single point with band energies, 3 runs (32 atoms, 72 k-points, bands at 49 k-points, spin-polarised): 1.8 to 2.5 min each on 16 vCPUs (Intel Xeon), summing to 6.3 min.", "Together these used 8.1 vCPU-hours."]}}